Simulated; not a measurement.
{"formula": "Ag7AsS6", "space_group": "P2_13", "property": "relaxed structure and ground state", "method": {"name": "PBEsol", "program": "VASP 6.6.1", "in_general": "The crystal is relaxed with density functional theory in VASP, a plane-wave PAW code, using PBEsol, a GGA functional, with spin. DFT starts from a learned potential's guess (PET-MAD or PET-OMat) where that lies near the starting structure, and from the starting structure too where the guess goes far. A few collinear magnetic orders are tried wherever a moment survives, and the relaxation keeps the starting symmetry unless such an order lowers it. All this is at 0 K, for perfectly ordered crystals, without zero-point energy, spin–orbit coupling, a Hubbard U or long-range dispersion forces. VASP gives the energies, forces and stresses, and our own optimiser moves the atoms and the cell, with the stress corrected for the finite cutoff."}, "values": {"volume_Å3_per_atom": 19.77, "density_g_per_cm3": 6.13, "formation_energy_eV_per_atom": -0.07, "band_gap_eV": 0.42, "least_direct_gap_eV": 0.42, "magnetic_order": "none"}, "structure": {"cell": {"a": 10.344}, "sites": [["Ag", "4a", 0.3468, 0.3468, 0.3468], ["Ag", "12b", 0.0119, 0.2812, 0.0073], ["Ag", "12b", 0.0747, 0.9018, 0.7369], ["As", "4a", 0.7477, 0.7477, 0.7477], ["S", "4a", 0.2146, 0.2146, 0.2146], ["S", "4a", 0.4796, 0.4796, 0.4796], ["S", "4a", 0.8711, 0.8711, 0.8711], ["S", "12b", 0.1282, 0.1185, 0.866]], "relaxed_in": "PBEsol", "starting_structure": "a measured one from the Crystallography Open Database", "before_relaxation": {"space_group": "P2_13", "cell": {"a": 10.475}, "sites": [["Ag", "4a", 0.354, 0.354, 0.354], ["Ag", "12b", 0.009, 0.2733, 0.0185], ["Ag", "12b", 0.0746, 0.9034, 0.7349], ["As", "4a", 0.7527, 0.7527, 0.7527], ["S", "4a", 0.2202, 0.2202, 0.2202], ["S", "4a", 0.4868, 0.4868, 0.4868], ["S", "4a", 0.8736, 0.8736, 0.8736], ["S", "12b", 0.1234, 0.1279, 0.8575]]}}, "measured": ["Measured at an unlisted temperature: a = 10.475 Å (Pertlik, Journal of Solid State Chemistry, 1994; COD 9012202). The relaxed volume is 3.7% smaller. In the measured cell, the relaxed fractional coordinates put every atom within 0.15 Å of its measured place."], "notes_on_the_results": {"notes": ["Relaxed Ag₇AsS₆: space group P2_13, 56 atoms in the primitive cell, 19.77 Å³ per atom, 6.13 g/cm³", "Neighbours: Ag1 has 2 S at 2.37 and 2.38 Å (180° apart) and 3 Ag at 2.93 Å. Ag2 has 4 S (3 at 2.47 to 2.53 and 1 at 3.08 Å) and 2 Ag at 2.92 and 2.96 Å [AgS₄, with angles of 86 to 135°]. Ag3 has 4 S at 2.50 to 2.74 Å and 3 Ag (1 at 2.92, 1 at 2.93 and 1 at 2.96 Å) [AgS₄, with angles of 90 to 135°]. As has 4 S (3 at 2.19 and 1 at 2.21 Å) [AsS₄ tetrahedron]. S1 has 7 Ag (1 at 2.37, 3 at 2.50 and 3 at 3.08 Å). S2 has 7 Ag (1 at 2.38, 3 at 2.49 and 3 at 2.74 Å). S3 and S4 have 1 As at 2.19 to 2.21 Å and 3 Ag at 2.47 to 2.67 Å.", "Formation energy: −0.070 eV per atom, from fcc Ag (space group Fm-3m), grey As (space group R-3m) and orthorhombic S₈ (space group Fddd).", "Magnetism: no moments survive from a start with parallel spins.", "Band gap (PBEsol): 0.42 eV, direct, at Γ."]}, "run_times": {"this_calculation": ["The learned potential PET-MAD, first guess at the structure, which DFT may not use (56 atoms): 13 s on 4 vCPUs (AMD EPYC).", "VASP, PBEsol single point, 3 runs (56 atoms): from 6.5 min (4 k-points, spin-polarised, light settings) to 8.6 min (16 k-points) on 32 vCPUs (AMD EPYC), summing to 23 min.", "The learned potential PET-OMat, finite-difference Hessian to precondition DFT's relaxation (56 atoms): 17 s on 4 vCPUs (Intel Xeon).", "VASP, PBEsol relaxation (56 atoms, 3×3×3 k-mesh, 5 steps): 38 min on 32 vCPUs (AMD EPYC).", "VASP, PBEsol single point with band energies (56 atoms, 3×3×3 k-mesh, bands at 24 k-points): 30 min on 32 vCPUs (AMD EPYC).", "Together these used 49 vCPU-hours."]}}